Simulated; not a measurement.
{"formula": "InICl2", "space_group": "C2/m", "property": "one free layer's structure and bands, and the energy to peel it off the crystal", "method": {"name": "r²SCAN+rVV10, with HSE06 for the gap that is marked so", "program": "dft", "known_error": "In our tests its exfoliation energies lay within the wide scatter of measurements for three crystals and 35% under the one measurement for a fourth, the gaps of 11 monolayers were on average a fifth narrower than tunnelling spectra give on a substrate (which itself narrows them), and the ionisation energies of three dichalcogenides were within 0.15 eV of the usual values on a substrate, so that with the narrow gaps their affinities came out 0.4 to 0.6 eV too large, while wide-gap BN's ionisation energy was 1.5 eV too small. Those tests were all without HSE06."}, "notes": ["Here k is in the reciprocal vectors of the layer's cell.", "The layer's other figures leave out spin–orbit coupling.", "The shortest contact between the crystal's layers is Cl–Cl.", "The layer was relaxed with about 14 Å of vacuum between its images, keeping its symmetry, and wasn't tested for distortions or unstable vibrations. Its cell is converged to about 0.3% by its stress, with any steps made between relaxations in fixed cells.", "The space group and the ground state are the bulk crystal's, as are the sizes of the errors in the later notes, though their warnings about the method hold for the layer too.", "The remaining notes are on the crystal's structure and ground state.", "The gap of a halide in r²SCAN+rVV10 is typically 25 to 35% too narrow, by our tests.", "With spin–orbit coupling a gap in r²SCAN+rVV10 is usually too narrow, so it needn't be nearer the real one than the gap without."], "caution": "Some of these results are doubtful; see the notes after them.", "structure": {"free_layer": {"layer_group_in_its_standard_setting": "c2/m11", "cell": {"a": 6.443, "b": 6.862, "gamma": 118.0}, "columns": ["element", "x", "y", "height_Å"], "atoms": [["In", 0.1673, 0.3345, 0.0], ["In", 0.8327, 0.6655, 0.0], ["I", 0.1657, 0.0, -1.733], ["I", 0.8343, 0.0, 1.733], ["Cl", 0.4894, 0.6318, -1.432], ["Cl", 0.8576, 0.3682, -1.432], ["Cl", 0.1424, 0.6318, 1.432], ["Cl", 0.5106, 0.3682, 1.432]], "relaxed_in": "r²SCAN+rVV10"}, "bulk_crystal": {"cell": {"a": 6.423, "b": 12.177, "c": 6.425, "beta": 101.76}, "sites": [["In", "4g", 0, 0.1666, 0], ["I", "4i", 0.2229, 0, 0.2738], ["Cl", "8j", 0.2199, 0.3148, 0.2285]], "relaxed_in": "r²SCAN+rVV10", "starting_structure": "a calculated one from the Open Quantum Materials Database"}}, "values": {"exfoliation_energy_meV_per_Å2": 11.4, "exfoliation_energy_meV_per_atom": 56, "layer_band_gap_eV": 3.28, "layer_gap_is_direct": null, "layer_least_direct_gap_eV": 3.32, "layer_least_direct_gap_at": "a point near k = (0.37, 0.28)", "layer_band_gap_hse06_eV": 3.95, "layer_band_gap_with_spin_orbit_eV": 3.14, "layer_ionisation_energy_eV": 7.35, "layer_electron_affinity_eV": 4.07, "layer_magnetic_order": "none", "layer_thickness_between_outermost_nuclei_Å": 3.47, "layer_strain_when_freed_percent": {"least": -0.5, "greatest": 0.3}, "layer_spacing_in_the_crystal_Å": 6.29, "shortest_contact_between_layers_Å": 3.78}, "ground_state": {"method": "r²SCAN+rVV10", "program": "dft", "energy_above_hull_meV_per_atom": 2, "magnetic_order": "none"}, "notes_on_the_results": {"notes": ["The layer's gap comes out indirect, with its valence top at Γ and its conduction bottom at k = (0.5, 0), but by under 0.1 eV, too little for the method to settle.", "In HSE06, by the DFT code, at the same positions and without spin–orbit coupling, the layer's gap is 3.95 eV, direct or nearly so. The crystal's gap in HSE06 is 3.37 eV.", "In the DFT code's r²SCAN+rVV10, the layer's gap is 3.14 eV with spin–orbit coupling and 3.28 eV without."]}, "run_times": {"this_property": ["r²SCAN+rVV10 single point, 11 runs (8 atoms): from 10 s to 22 s (both of those: 80 k-points) on 4 vCPUs (Intel Xeon), summing to 3.0 min.", "r²SCAN+rVV10 relaxation in a fixed cell, 4 runs (8 atoms, 16 k-points, cell with vacuum): from 5 s (4 steps) to 8 s (6 steps) on 16 vCPUs (Intel Xeon), summing to 27 s.", "r²SCAN+rVV10 single point with band energies, 4 runs (8 atoms, 16 k-points, cell with vacuum): from 5 s (bands at 38 k-points) to 18 s (bands at 72 k-points) on 16 vCPUs, summing to 47 s.", "HSE06 single point with band energies, 2 runs (8 atoms): 8 s (36 k-points, bands at 5 k-points) and 33 s (9 k-points, bands at 7 k-points, cell with vacuum) on 16 vCPUs.", "r²SCAN+rVV10+SOC single point with band energies, 2 runs (8 atoms, 12 k-points, cell with vacuum): 13 s (with a search for the band edges over many further k-points) and 15 s (bands at 13 k-points) on 16 vCPUs (Intel Xeon).", "Together these used 50 vCPU-minutes."]}}